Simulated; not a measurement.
{"formula": "Mg4Pt3", "space_group": "R-3m", "property": "relaxed structure and formation energy", "method": {"name": "r²SCAN", "program": "our DFT code", "known_error": "On alloys and other crystals with few anions or none in our tests, it missed measured formation enthalpies by 0.05 eV per atom and volumes by 1.5% on average. Its competing phases and elements may have used any of our builds. Put on one zero, their energies agreed within 0.13 meV per atom in nine of ten, but about one magnetic run in fifty ended in another state."}, "notes": ["A learned potential took the relaxation's first steps, and DFT finished it. No distortion of lower symmetry was looked for, except any that an order of spins or orbitals brings, so the crystal may be unstable against one.", "The values with spin–orbit coupling rest on a further run, with no atom moved. All the others leave it out. In our tests on six compounds, our DFT code and VASP differed by 0.01 eV per atom on average in the coupling's effect on the formation energy.", "The hull is built from a list of measured and predicted phases of these elements, in the same method. Most of those were relaxed by a learned potential and then loosely by DFT, which in a few left the potential's cell as it was.", "In our tests the cohesive energies of 22 transition metals missed by 0.4 eV per atom on average, and a compound carries its elements' errors in proportion.", "The states at the Fermi level are averaged over about 0.1 eV.", "A label such as Mg1 counts that element's sites, in the structure's order.", "The formation energy is relative to hcp Mg and fcc Pt.", "Our list of phases has no other structure of this formula, so none was compared."], "structure": {"cell": {"a": 4.449, "c": 21.298}, "sites": [["Mg", "6c", 0, 0, 0.1284], ["Mg", "6c", 0, 0, 0.3814], ["Pt", "3a", 0, 0, 0], ["Pt", "6c", 0, 0, 0.2538]], "relaxed_in": "r²SCAN", "before_relaxation": {"source": "a calculated one from the Alexandria database", "space_group": "R-3m", "cell": {"a": 4.485, "c": 21.483}, "sites": [["Mg", "6c", 0, 0, 0.1285], ["Mg", "6c", 0, 0, 0.381], ["Pt", "3a", 0, 0, 0], ["Pt", "6c", 0, 0, 0.2535]]}}, "values": {"formation_energy_eV_per_atom": -0.805, "energy_above_hull_meV_per_atom": 41, "cohesive_energy_eV_per_atom": 4.22, "band_gap_eV": 0.0, "states_at_fermi_level_per_eV_per_atom": 0.3, "unenhanced_sommerfeld_coefficient_mJ_per_K2_per_mol_of_atoms": 0.71, "density_g_per_cm3": 9.31, "volume_Å3_per_atom": 17.39, "magnetic_order": "none", "formation_energy_with_spin_orbit_eV_per_atom": -0.766, "band_gap_with_spin_orbit_eV": 0.0, "states_at_fermi_level_with_spin_orbit_per_eV_per_atom": 0.3, "dimensions_of_bonding": 3, "is_polar": false, "nearest_neighbours_Å": {"Mg–Pt": 2.65}, "neighbours": {"Mg1": "5 Pt (1 at 2.67, 1 at 2.74 and 3 at 2.77 Å) and 6 Mg (3 at 3.04 and 3 at 3.09 Å)", "Mg2": "7 Pt (3 at 2.65, 1 at 2.72 and 3 at 2.77 Å) and 3 Mg at 3.09 Å", "Pt1": "8 Mg (2 at 2.74 and 6 at 2.77 Å) and 6 Pt at 3.08 Å", "Pt2": "8 Mg at 2.65 to 2.77 Å and 3 Pt at 3.08 Å"}, "lowest_mixture_of_other_formulas": [{"formula": "Mg3Pt2", "space_group": "C2/c", "share_of_atoms": 0.714, "formation_energy_eV_per_atom": -0.82, "structure_is_from": "our own calculations"}, {"formula": "MgPt", "space_group": "P4/mmm", "share_of_atoms": 0.286, "formation_energy_eV_per_atom": -0.912, "structure_is_by_analogy": true}], "energy_above_that_mixture_meV_per_atom": 41}, "notes_on_the_results": {"notes": ["The relaxed crystal is itself among the listed phases, one from Alexandria.", "No lower state came from starting with parallel spins."]}, "run_times": {"relaxation_and_ground_state": ["The learned potential PET-MAD, first guess at the structure, which DFT may not use (7 atoms): 10 s on 4 vCPUs (AMD EPYC).", "Our DFT code, r²SCAN single point, 5 runs (7 atoms): from 7 s (256 k-points, light settings) to 17 s (864 k-points) on 4 vCPUs (AMD EPYC), summing to 56 s.", "Our DFT code, r²SCAN relaxation (7 atoms, 338 k-points, 5 steps): 16 s on 4 vCPUs (AMD EPYC).", "Our DFT code, r²SCAN relaxation (7 atoms, 864 k-points, 5 steps): 14 s on 16 vCPUs (AMD EPYC).", "Our DFT code, r²SCAN single point with band energies (7 atoms, 392 k-points, bands at 213 k-points): 22 s on 4 vCPUs (AMD EPYC).", "Our DFT code, r²SCAN single point with density of states (7 atoms, 196 k-points, 1,568-point k-mesh for the density of states): 14 s on 4 vCPUs (AMD EPYC).", "Our DFT code, r²SCAN+SOC single point with density of states (7 atoms, 196 k-points, 1,568-point k-mesh for the density of states): 15 s on 16 vCPUs (AMD EPYC).", "Together these used 16 vCPU-minutes."]}}